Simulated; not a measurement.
{"formula": "CaMnRuAs2", "space_group": "I-4m2", "property": "Mössbauer parameters", "of": {"nucleus": "99Ru"}, "method": {"name": "r²SCAN", "program": "dft", "known_error": "In our tests its isomer shifts missed 11 measured ones by 0.06 mm/s on average, of a range of 1.9."}, "notes": ["The parameters are for atoms at rest. Velocities are for the γ ray of 89.4 keV. The coupling is eQVzz, for the excited level's tabulated quadrupole moment Q of +231 mb (Stone, IAEA, INDC(NDS)-0833, 2021).", "The hyperfine field rests on the calculated magnetic order, leaves out its orbital and dipolar parts, which can be as large, and isn't given as a value. In our tests on two oxides, with parallel spins, it was 0.9 and 2.9 times the measured one.", "The isomer shift is against Ru metal, from the density at the nucleus by a straight line that is fitted to the measured shifts of 11 sites. Four of those are complex ions, which we calculated in salts of our own choice. We haven't compared this nucleus's calculated couplings with measured ones.", "The gradients are those of the magnetic state, whose order, uneven filling of the orbitals or slight distortion can give a site a gradient or an asymmetry that the structure's symmetry forbids.", "The remaining notes are on the crystal's structure and ground state.", "r²SCAN can give a metal moments that are too large, or that the real one lacks, and can choose the wrong order."], "caution": "The crystal's structure or ground state is in some doubt; see the notes after the results.", "values": {"sites": {"Ru": {"isomer_shift_mm_per_s": -0.51, "quadrupole_coupling_mm_per_s": 0.29, "Vzz_1e21_V_per_m2": 3.72, "asymmetry": 0.01, "Vzz_axis": "along c", "contact_hyperfine_field_T": null}}}, "structure": {"cell": {"a": 3.974, "c": 11.78}, "sites": [["Ca", "2a", 0, 0, 0], ["Mn", "2c", 0, 0.5, 0.25], ["Ru", "2d", 0, 0.5, 0.75], ["As", "4e", 0, 0, 0.3734]], "relaxed_in": "r²SCAN", "starting_structure": "a calculated one from the Alexandria database"}, "ground_state": {"method": "r²SCAN", "program": "dft", "energy_above_hull_meV_per_atom": 128, "magnetic_order": "antiferromagnetic"}, "notes_on_the_results": {"notes": ["At Ru the calculation gives a contact hyperfine field of size 1.8 T.", "By Löwdin's projections, Ru's d orbitals hold 7.54 electrons, and dxy + dx²−y² − (dxz + dyz)/2 − dz² is −0.01, with z along the axis of Vzz. These counts move charge from anions to cations, so they compare only between sites with like neighbours, and to about 0.03 electron. A positive imbalance makes Vzz more positive, but uneven p orbitals, which aren't counted, often outweigh it.", "The remaining notes are on the crystal's structure and ground state.", "In its magnetic order, a distortion strains the crystal by up to 0.3% and shifts atoms by up to 0.02 Å, which is averaged out in the structure that is given."]}, "run_times": {"this_property": ["r²SCAN single point with electric field gradients, 2 runs (10 atoms, spin-polarised): 2.5 min (1,120 k-points) and 5.6 min (2,304 k-points) on 16 vCPUs (AMD EPYC).", "r²SCAN single point (10 atoms, 525 k-points, spin-polarised): 99 s on 16 vCPUs (AMD EPYC).", "Together these used 2.6 vCPU-hours."]}}